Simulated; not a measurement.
{"film": "amorphous Si₂N₂O", "guest": "Mn", "charge": "0", "method": "Plane-wave PAW DFT in our DFT code, at Γ, in fixed periodic cells with one added atom of the guest. Many starts were proposed by a learned potential, and r²SCAN found every structure here, with a cutoff of 330 eV, coarse grids and a held total spin. Energies are single points at those structures, with a free spin and the program's search for lower electronic states, in r²SCAN, r²SCAN+rVV10 and PBEsol at 570 eV, and in HSE06 and DD-PBE0 at 510 eV. (The cutoffs are smooth, and the program's warnings quote their upper ends, 10% higher.) Another method may prefer another site, spin or path than r²SCAN's. DD-PBE0 is PBE0 with 1/ε∞ of exact exchange, here 0.3. A full shell with a wide gap was tested for a magnetic state only in r²SCAN. There is no spin–orbit coupling, and no thermal or zero-point term. A cell's highest filled and lowest empty Kohn–Sham levels are given where they lie at the guest, shifted for its images, which can put them outside the gap.", "cells": "The film is modelled by 6 periodic cells, with no surface, which were chosen from 32 for a low energy, a wide gap and few dangling bonds. First the learned potential PET-MAD-S 1.6 quenched 1 from the melt at a median rate of about 60 K/ps, with springs to keep hot anions from pairing; learned NEP potentials quenched 5 from the melt at a median rate of about 4 K/ps and a chosen density, with springs against gas molecules, and the learned PET-MAD-S 1.6 annealed those. r²SCAN, in an earlier build of our DFT code, then aged each by keeping whichever of over 100 local disturbances lowered it, and r²SCAN+rVV10 relaxed it to zero stress. This record uses 3 of them.", "check_against_measurements": "This film and charge haven't been checked. In the method's main check, which it missed, singly charged ions' barriers in SiO₂ and As₂Se₃ were about a quarter too low. Six looser comparisons were from 56% too low to 31% too high, and four disputed or doubtful measurements were missed by factors of 2 to 9.", "known_errors": "Cells' barriers scatter by a median 21% of their mean. A missed chain leaves a barrier too high, and a missed site too low. Searched twice as hard from another seed, 11 barriers under 2.8 eV moved by a mean of 7% (37% at worst). Higher ones are usually too high: 11 moved by a mean of 12% (39% at worst), mostly downwards. The RPA, at r²SCAN's structures, differed from 113 full shells' barriers by a mean of 4%, and VASP's r²SCAN from 14 barriers by 1%. In cells four times as large, 9 barriers at charge +1 moved by a mean of 1.4%, and 3 other saddles weren't found again. Real films have rarer and deeper traps, and other defects, than a few small cells do.", "film_alone": {"atoms_in_a_cell": {"N": 44, "O": 22, "Si": 44}, "density_g_per_cm3": 2.84, "r²SCAN_permittivity_at_Γ_as_a_median_of_three_cells": {"static": 6.3, "optical": 3.3}, "gap_at_Γ_eV": {"r²SCAN": 3.74, "r²SCAN+rVV10": 3.68, "PBEsol": 3.19, "HSE06": 4.68, "DD-PBE0": 5.89}, "flaws_summed_over_these_cells": {"O with 3 bonds": 1, "Si with 5 bonds": 1, "N with 4 bonds": 1, "N with 2 bonds": 1}}, "definitions": "A cell's barrier is the highest top on the lowest chain of hops found that takes the guest from its lowest site to a site at least 10 Å away, and counts from the lowest site. The search, in r²SCAN, pulled the guest from the low sites in many directions, ran elastic bands between some of them, converged the saddles that mattered, and relaxed to both sides of each. The other methods were run only at the first site and r²SCAN's one or two highest tops, so they can miss their own highest. It's that atom's own barrier, with no field and no other defect. The charge is the whole cell's, and the barrier has no correction for its images. The film's strain energy is that of its atoms as they stand, with the guest taken away, over the untouched film. Its lasting change compares the last site with the first, each emptied and relaxed. Two of the film's atoms count as bonded up to 0.33 Å over their covalent radii's sum, unless both are Si, Ge, B or P and they share two or more N, O or C neighbours. A bond is listed as broken or made only if their distance also changes by over 0.5 Å, and a metal's contacts with metals, Si or Ge aren't listed.", "this_charge's_mean_energy_over_the_stablest_at_mid-gap_eV": {"r²SCAN": 0.0, "HSE06": 0.0}, "methods_spread_percent_of_r²SCAN's": 6, "methods_agree_on_the_cells'_order": true, "by_cell": {"cell 1": {"search": "233 pulls and 16 bands met 74 sites and 18 converged saddles, in 7,987 force calls, of which the last 3,914 gained little or nothing.", "r²SCAN": {"lowest_site": {"film's_bonds_changed": {"broken": {"Si–N": 1}}, "neighbours_Å": "N 2.00, N 2.02, Si 2.29, O 2.49, Si 2.67", "guest's_Bader_charge_e": 0.82, "cell's_moment_μB": 3.0, "guest's_Hirshfeld_moment_μB": 3.42, "highest_filled_level": {"over_the_film's_valence_edge_eV": 1.17, "share_on_the_guest": 0.39}, "lowest_empty_level": {"over_the_film's_valence_edge_eV": 3.09, "share_on_the_guest": 0.3}, "film's_strain_energy_eV": 3.51, "atoms_within_3.6_Å_of_the_guest_xyz": "N 1.76 0.93 -0.24; N -1.93 -0.02 0.63; Si -1.17 1.36 -1.43; O -0.09 0.26 2.48; Si 1.61 -0.13 -2.13; N 1.38 -1.90 1.50; Si -1.60 -0.42 2.26; N 0.08 2.50 -1.60; Si 1.44 2.67 -0.53; Si 1.24 -0.67 2.76; O -1.58 0.35 -2.65; Si 3.02 0.52 0.87; O 2.13 -1.68 -1.88; Si -3.10 1.17 0.47; N -1.27 -2.09 2.32; N -2.53 2.26 -0.79; Si 0.10 -3.05 1.91"}, "highest_top": {"distance_from_the_lowest_site_Å": 2.7, "film's_bonds_changed_since_then": {"made": {"Si–N": 1}}, "neighbours_Å": "O 2.16, O 2.20, N 2.59, Si 2.77", "guest's_Bader_charge_e": 1.12, "cell's_moment_μB": 5.0, "guest's_Hirshfeld_moment_μB": 4.18, "film's_strain_energy_eV": 2.49, "atoms_within_3.6_Å_of_the_guest_xyz": "O 0.46 -1.87 0.98; O 1.98 0.87 -0.41; N -1.35 -2.00 -0.95; N -2.67 -0.16 0.53; Si -0.55 -1.01 -2.53; Si -1.03 -2.60 0.63; O -0.10 2.55 1.31; Si 2.03 0.39 -2.07; N -1.98 0.10 -2.25; Si -2.65 -0.95 -1.04; N 0.61 0.22 -3.01; N -1.97 2.29 -0.64; N 2.51 -1.25 -1.91; Si -3.13 1.43 0.28; Si -1.06 3.40 0.28; Si 1.80 -2.85 1.22"}, "hops": [{"top_eV": 2.05, "neighbours_at_the_top_Å": "O 2.16, O 2.20, N 2.59, Si 2.77", "next_site_eV": 1.59, "neighbours_there_Å": "O 2.18, O 2.21, O 2.23", "guest_moves_Å": 3.7, "film's_largest_move_Å": 0.4, "lesser_sites_passed": 1}, {"top_eV": 1.75, "neighbours_at_the_top_Å": "O 2.09, O 2.21", "next_site_eV": 1.37, "neighbours_there_Å": "O 1.99, O 2.04, N 2.30", "guest_moves_Å": 2.8, "film's_largest_move_Å": 0.3, "lesser_sites_passed": 1}, {"top_eV": 2.01, "neighbours_at_the_top_Å": "N 2.22, O 2.32, O 2.49, Si 2.87", "next_site_eV": 1.4, "neighbours_there_Å": "N 1.96, N 2.10, Si 2.23, O 2.49, O 2.53", "guest_moves_Å": 3.3, "film's_largest_move_Å": 0.3, "lesser_sites_passed": 2}, {"top_eV": 1.69, "neighbours_at_the_top_Å": "N 2.13, O 2.17, N 2.21, Si 2.32, Si 2.37, O 2.38, N 2.58, N 2.66", "next_site_eV": 1.18, "neighbours_there_Å": "N 1.96, N 2.09, Si 2.28, O 2.37, O 2.50, N 2.69", "guest_moves_Å": 2.6, "film's_largest_move_Å": 0.5, "lesser_sites_passed": 1}, {"top_eV": 1.79, "neighbours_at_the_top_Å": "N 1.97, Si 2.18, N 2.22, N 2.36, N 2.57, N 2.59", "next_site_eV": 1.42, "neighbours_there_Å": "N 1.97, N 2.08, Si 2.22, N 2.24, N 2.42, Si 2.44", "guest_moves_Å": 1.8, "film's_largest_move_Å": 0.6}], "film's_bonds_changed_at_the_end": {"broken": {"Si–N": 1}, "made": {"Si–N": 1}}, "lasting_change_in_the_film_eV": 0.0}}, "cell 2": {"search": "12 paths that a learned potential proposed, 401 pulls (103 of them drawing together atoms of the film that had lost a bond) and 14 bands met 120 sites and 41 converged saddles, in 15,514 force calls, of which the last 7,458 gained little or nothing.", "r²SCAN": {"lowest_site": {"film's_bonds_changed": {"broken": {"Si–N": 1, "Si–O": 3}, "made": {"Si–N": 1, "Si–Si": 1}}, "neighbours_Å": "O 1.89, O 1.98, N 2.08", "cell's_moment_μB": 5.0, "guest's_Hirshfeld_moment_μB": 4.55, "highest_filled_level": {"over_the_film's_valence_edge_eV": 1.17, "share_on_the_guest": 0.52}, "film's_strain_energy_eV": 5.77, "atoms_within_3.6_Å_of_the_guest_xyz": "O -0.17 -0.74 1.73; O -0.11 0.40 -1.93; N 1.96 -0.66 -0.28; N -2.79 0.76 -0.85; Si 0.50 -0.62 -2.97; Si 2.72 0.21 -1.43; O 0.79 -2.09 -2.35; Si -0.44 -2.15 2.44; Si 3.05 -1.07 0.94; N -1.19 3.17 -0.04; N 2.36 1.93 -1.49; O 2.71 -0.17 2.26; Si -3.50 -0.16 0.47; N -2.87 -0.71 1.98"}, "highest_top": {"distance_from_the_lowest_site_Å": 7.3, "film's_bonds_changed_since_then": {"broken": {"Si–N": 2, "Si–Si": 1}, "made": {"Si–N": 1, "Si–O": 2, "Si–Si": 1}}, "neighbours_Å": "O 2.02, N 2.14, O 2.35, N 2.42", "guest's_Bader_charge_e": 1.42, "cell's_moment_μB": 5.0, "guest's_Hirshfeld_moment_μB": 4.54, "lowest_empty_level": {"over_the_film's_valence_edge_eV": 2.12, "share_on_the_guest": 0.7}, "film's_strain_energy_eV": 5.91, "atoms_within_3.6_Å_of_the_guest_xyz": "O -2.02 0.03 -0.08; N 0.05 0.49 2.08; O 1.51 -1.52 0.96; N 2.08 1.04 0.65; Si 1.62 -0.12 1.91; N 0.34 2.48 -1.09; Si 1.29 2.51 0.35; Si -2.74 -1.22 0.83; N -1.83 -1.40 2.26; N 2.37 0.89 -2.00; Si -2.90 1.21 -0.89; Si -1.04 -0.17 3.19; Si 1.11 1.89 -2.62; Si 3.35 1.08 -0.57"}, "hops": [{"top_eV": 2.8, "top_is": "the highest point of a pull or a band, as no saddle converged", "neighbours_at_the_top_Å": "O 1.96, N 2.09, N 2.33, N 2.35", "next_site_eV": 0.98, "neighbours_there_Å": "O 1.89, N 2.16, N 2.21, O 2.34, O 2.41", "guest_moves_Å": 2.3, "film's_largest_move_Å": 1.2, "lesser_sites_passed": 1}, {"top_eV": 3.76, "neighbours_at_the_top_Å": "N 2.01, O 2.16, O 2.24, N 2.45, O 2.61", "next_site_eV": 2.96, "neighbours_there_Å": "N 1.98, N 2.26, O 2.30, O 2.37", "guest_moves_Å": 6.4, "film's_largest_move_Å": 1.3, "lesser_sites_passed": 2}, {"top_eV": 3.95, "neighbours_at_the_top_Å": "O 2.02, N 2.14, O 2.35, N 2.42", "next_site_eV": 2.78, "neighbours_there_Å": "O 2.14, N 2.18, O 2.50, N 2.52, N 2.53, Si 2.78", "guest_moves_Å": 5.1, "film's_largest_move_Å": 1.3}, {"top_eV": 3.25, "neighbours_at_the_top_Å": "O 2.28, N 2.28, N 2.67", "next_site_eV": 2.62, "neighbours_there_Å": "O 2.17, O 2.18, O 2.18, N 2.32, N 2.46", "guest_moves_Å": 2.8, "film's_largest_move_Å": 0.2}, {"top_eV": 3.4, "neighbours_at_the_top_Å": "O 2.17, O 2.23, N 2.28, O 2.47", "next_site_eV": 2.38, "neighbours_there_Å": "O 2.12, O 2.12, O 2.18, O 2.26", "guest_moves_Å": 4.9, "film's_largest_move_Å": 0.2, "lesser_sites_passed": 1}], "film's_bonds_changed_at_the_end": {"broken": {"Si–N": 1, "Si–Si": 1}, "made": {"Si–N": 1, "Si–O": 2, "Si–Si": 1}}, "lasting_change_in_the_film_eV": 0.26}}, "cell 3": {"search": "15 paths that a learned potential proposed, 782 pulls (281 of them drawing together atoms of the film that had lost a bond) and 15 bands met 230 sites and 92 converged saddles, in 24,602 force calls, of which the last 7,191 gained little or nothing.", "r²SCAN": {"lowest_site": {"film's_bonds_changed": {"broken": {"Si–N": 4, "Si–O": 2}, "made": {"Si–N": 2, "Si–O": 2, "Si–Si": 1}}, "neighbours_Å": "N 1.97, N 1.99, N 2.02", "cell's_moment_μB": 5.0, "guest's_Hirshfeld_moment_μB": 4.43, "highest_filled_level": {"over_the_film's_valence_edge_eV": 0.3, "share_on_the_guest": 0.51}, "lowest_empty_level": {"over_the_film's_valence_edge_eV": 3.08, "share_on_the_guest": 0.32}, "film's_strain_energy_eV": 5.78, "atoms_within_3.6_Å_of_the_guest_xyz": "N 1.21 -1.45 -0.58; N 0.95 1.66 0.56; N -1.30 0.71 -1.38; Si -2.37 1.36 -0.31; N -2.70 0.09 0.88; Si 2.78 -1.31 0.00; Si 0.64 -2.53 -1.70; Si 2.58 1.51 0.89; Si 0.03 2.94 1.08; N -0.76 0.47 3.09; N -1.65 2.71 0.63; N 3.22 0.40 -0.35; Si -0.89 1.45 -2.80; N -0.36 -1.69 -2.83; Si 0.56 -0.28 -3.41; Si -2.37 0.40 2.55"}, "highest_top": {"distance_from_the_lowest_site_Å": 4.5, "film's_bonds_changed_since_then": {"broken": {"Si–N": 2, "Si–O": 1}, "made": {"Si–N": 3, "Si–O": 1}}, "neighbours_Å": "N 2.18, O 2.21, N 2.31, N 2.35, Si 2.44", "guest's_Bader_charge_e": 1.0, "cell's_moment_μB": 5.0, "guest's_Hirshfeld_moment_μB": 3.88, "highest_filled_level": {"over_the_film's_valence_edge_eV": 1.79, "share_on_the_guest": 0.54}, "film's_strain_energy_eV": 2.82, "atoms_within_3.6_Å_of_the_guest_xyz": "N -1.48 1.44 0.70; O -1.38 -0.08 -1.73; N 1.50 1.74 0.19; N -1.23 -1.98 0.33; Si -0.01 2.08 1.28; Si -1.48 -1.65 -1.34; O 0.59 -1.28 2.30; O 2.12 -1.63 -0.70; Si -1.22 1.73 -1.82; O -0.18 -2.38 -2.01; N 0.12 1.36 2.93; Si -0.45 -0.32 3.19; N 0.35 2.04 -2.53; Si -2.62 -1.47 1.33; Si 1.67 2.44 -1.51; N -2.09 -0.35 2.59; Si 1.23 -2.88 -1.36; Si 3.07 1.22 0.95; Si -2.52 1.31 2.11"}, "hops": [{"top_eV": 0.51, "neighbours_at_the_top_Å": "N 2.00, N 2.03, N 2.06", "next_site_eV": 0.18, "neighbours_there_Å": "N 2.02, N 2.09, N 2.17, N 2.69", "guest_moves_Å": 0.4, "film's_largest_move_Å": 1.0}, {"top_eV": 2.06, "neighbours_at_the_top_Å": "N 1.94, N 2.34, N 2.38", "next_site_eV": 1.7, "neighbours_there_Å": "N 2.00, N 2.21, O 2.27, N 2.48", "guest_moves_Å": 3.1, "film's_largest_move_Å": 0.3}, {"top_eV": 2.34, "neighbours_at_the_top_Å": "N 2.02, N 2.08, O 2.27, N 2.48", "next_site_eV": 0.93, "neighbours_there_Å": "N 2.00, N 2.01, O 2.13, Si 2.28, Si 2.53", "guest_moves_Å": 3.3, "film's_largest_move_Å": 1.5, "lesser_sites_passed": 3}, {"top_eV": 3.13, "neighbours_at_the_top_Å": "N 2.18, O 2.21, N 2.31, N 2.35, Si 2.44", "next_site_eV": 1.18, "neighbours_there_Å": "N 2.06, O 2.06, O 2.14, N 2.31", "guest_moves_Å": 3.9, "film's_largest_move_Å": 1.3, "lesser_sites_passed": 2}, {"top_eV": 3.12, "neighbours_at_the_top_Å": "O 1.94, N 2.16, N 2.17, N 2.29, Si 2.42, N 2.57", "next_site_eV": 2.35, "neighbours_there_Å": "N 2.13, N 2.28, N 2.37, O 2.37, N 2.39, N 2.39", "guest_moves_Å": 4.4, "film's_largest_move_Å": 0.5, "lesser_sites_passed": 1}, {"top_eV": 3.0, "neighbours_at_the_top_Å": "N 2.07, N 2.07, N 2.54", "next_site_eV": 1.3, "neighbours_there_Å": "N 2.00, O 2.26, N 2.28, N 2.40", "guest_moves_Å": 4.8, "film's_largest_move_Å": 0.4}], "film's_bonds_changed_at_the_end": {"broken": {"Si–N": 2, "Si–O": 1}, "made": {"Si–N": 3, "Si–O": 1, "Si–Si": 1}}, "lasting_change_in_the_film_eV": -5.23}}}, "doubts": ["Some of these results are doubtful; see the notes after them."], "notes_on_the_results": {"doubts": ["At the highest top in cell 1, in r²SCAN, r²SCAN+rVV10, PBEsol and HSE06, an electron lies in the film, away from the guest.", "At the highest top in cell 1, the state in r²SCAN, r²SCAN+rVV10, PBEsol, HSE06 and DD-PBE0 has a moment of about 5 μB, but the structure was found with 3.", "At the lowest site in cell 2, the guest binds to or undoes a flaw of the cell's own (O with 3 bonds, Si with 5 bonds), which may hold some of the charge, and may be rarer in a real film.", "At the highest top in cell 3, in PBEsol, much of the spin lies in the film, away from the guest.", "At the lowest site in cell 3, the guest binds to or undoes a flaw of the cell's own (N with 2 bonds), which may hold some of the charge, and may be rarer in a real film."]}, "run_times": ["further relaxations at one charge, in r²SCAN at the searches' cutoff, in our DFT code, 3 runs (111 atoms): 93 to 173 s each on one H100.", "a stretch of the search for hops, in r²SCAN at the searches' cutoff, in our DFT code, 5 runs (111 atoms): 637 to 3,652 s each on one H100.", "bands that could complete a lower chain, in r²SCAN at the searches' cutoff, in our DFT code, 2 runs (111 atoms): 75 to 124 s each on one H100.", "single points in r²SCAN, with the search for lower states, in our DFT code, 11 runs (110 to 111 atoms): 37 to 878 s each on 8 vCPUs (AMD EPYC 9755).", "single points in r²SCAN, then r²SCAN+rVV10, then PBEsol, with the search for lower states, in our DFT code, 9 runs (111 atoms): 163 to 299 s each on 8 vCPUs (AMD EPYC 9755).", "single points in HSE06, then DD-PBE0, with the search for lower states, in our DFT code, 9 runs (111 atoms): 27 to 47 s each on one H100.", "relaxations of the film with the guest taken out, in r²SCAN at the searches' cutoff, in our DFT code, 3 runs (110 atoms): 172 to 346 s each on 4 vCPUs (AMD EPYC 9755).", "searches for saddles and their ends with a learned potential, and not DFT, 4 runs (111 atoms): 497 to 680 s each on one shared H100.", "saddles from proposed paths, in r²SCAN at the searches' cutoff, in our DFT code, 2 runs (111 atoms): 429 to 533 s each on one H100."]}